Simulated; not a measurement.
{"formula": "EuZn2Sn2", "space_group": "P4/nmm", "property": "orbital make-up of the electronic states", "method": {"name": "r²SCAN, with Löwdin's projections of the states", "program": "our DFT code", "known_error": "In our tests on 61 crystals, our DFT code and VASP agreed within 0.05 eV on a centre and 1 point on a share nine times in ten, but another choice of orbitals often changes a share by 10 to 60% of itself, and typically moves a centre by 0.1 eV, or by 0.3 for an early metal's d and 0.7 for a metal's p."}, "notes": ["Our DFT code projects the states on free atoms' orbitals, made orthogonal by Löwdin's method, and our own script averages over energy, so counts and shares are approximate.", "A shell's centre is the mean energy of the middle 80% of its filled states, over all its element's atoms, and its marks are the means around their 10% and 90% points. Its count includes its share of the bonds, so a formally empty shell has one too.", "In our tests against measurement (in arXiv:1505.05245 and arXiv:2007.11150), r²SCAN put the d states of Zn and Cd 1.6 to 3.2 eV too high.", "Energies are from the Fermi level, and states are counted down to −12 eV, or −17 for Eu 5d, Zn 3d, Sn 5s and Sn 5p. A shell may have gaps between its marks, so its centre is a mean and needn't be a level. Weight in a distant band can pull a mark far out, and the centre too.", "Densities of states are of both spins, and are converged to about 5%, except beside narrow peaks and in dips. Those at the Fermi level are averaged over about 0.1 eV, so beside a steep edge they take in its tail.", "The rest of the states lies in shells that aren't named, such as most elements' outer s, or in no orbital, as between the atoms. Most metals' empty p shells aren't projected on, so their neighbours' counts and shares take in part of that weight.", "The d shell of Eu is wide enough to take in part of the neighbours' states, so its weight in the filled states and at the Fermi level can be too high.", "These states are calculated without spin–orbit coupling, which would split Eu 4f and Sn 5p.", "The remaining notes are on the crystal's structure and ground state.", "r²SCAN puts Eu's filled 4f levels too high, which narrows the gap of a compound of divalent Eu or closes it, and its volume can be 5% too small.", "r²SCAN can choose the wrong magnetic order in a metal."], "caution": "The crystal's structure or ground state is in some doubt; see the notes after the results.", "structure": {"origin_choice": 2, "cell": {"a": 4.601, "c": 11.183}, "sites": [["Eu", "2c", 0.25, 0.25, 0.2449], ["Zn", "2a", 0.75, 0.25, 0], ["Zn", "2c", 0.25, 0.25, 0.637], ["Sn", "2b", 0.75, 0.25, 0.5], ["Sn", "2c", 0.25, 0.25, 0.8675]], "relaxed_in": "r²SCAN", "starting_structure": "a calculated one from the Materials Project"}, "values": {"filled_shells": {"Eu 5d": {"electrons_per_atom": 1.7, "centre_eV": -3.39, "lower_mark_eV": -8.6, "upper_mark_eV": -0.7}, "Eu 4f": {"electrons_per_atom": 6.9, "centre_eV": -0.53, "lower_mark_eV": -0.7, "upper_mark_eV": -0.5}, "Zn 3d": {"electrons_per_atom": 10.0, "centre_eV": -7.99, "lower_mark_eV": -8.3, "upper_mark_eV": -7.7}, "Sn 5s": {"electrons_per_atom": 1.5, "centre_eV": -7.77, "lower_mark_eV": -10.1, "upper_mark_eV": -3.1}, "Sn 5p": {"electrons_per_atom": 3.4, "centre_eV": -3.09, "lower_mark_eV": -6.9, "upper_mark_eV": -0.9}}, "states_at_the_fermi_level_per_eV_per_atom": 0.2, "mean_states_per_eV_per_atom_in_ranges_from_the_fermi_level": {"−1.5 to 0 eV": 1.2, "−0.3 to 0 eV": 0.22, "0 to 0.3 eV": 0.27, "0 to 1.5 eV": 0.39}, "shares_at_the_fermi_level_percent": {"Sn 5p": 46, "Eu 4f": 15, "Eu 5d": 14, "Sn 5s": 6, "Zn 3d": 1, "the rest": 17}, "states_at_the_fermi_level_per_eV_per_atom_of_its_element": {"Eu 5d": 0.14, "Eu 4f": 0.15, "Zn 3d": 0.006, "Sn 5s": 0.032, "Sn 5p": 0.23}}, "ground_state": {"method": "r²SCAN", "program": "our DFT code", "energy_above_hull_meV_per_atom": 13, "magnetic_order": "antiferromagnetic", "kind_of_order_is_decided_in_this_method": false}, "notes_on_the_results": {"notes": ["Within 1.5 eV of the Fermi level the density of states, per eV and atom and averaged over about 0.1 eV, is highest (6.28) at −0.55 eV. It stays above half of that from −0.62 to −0.43 eV. Within 1.5 eV of the Fermi level it is lowest (0.17) at +0.45 eV.", "The remaining notes are on the crystal's structure and ground state.", "The magnetic order is undecided, since the lowest states are too close to rank with confidence."]}, "run_times": {"this_property": ["Our DFT code, r²SCAN single point with density of states (20 atoms, 192 k-points, 588-point k-mesh for the density of states, spin-polarised): 86 s on 16 vCPUs (AMD EPYC)."]}}